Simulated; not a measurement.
{"series": "Ru(tmm)(CO)3* → Ru(tmm)(CO)2* + CO* (tmm is trimethylenemethane, C4H6) on RuAl(100)", "what_changes": "the layer that covers the face", "about": "These values are gathered from the members' own records, and the series may have further members that aren't given here. A pair of members is compared in the methods that have both. The methods disagree on it if two put it in opposite orders, each by more than any stated margin, and it's otherwise too close to tell if one is within that margin. Signs are counted likewise. A percentage is null where the mean size is within the margin. Agreement between methods doesn't show that they're right.", "quantities": [{"quantity": "the top above the free molecule, in eV", "methods_and_checks": ["Plane-wave PAW DFT. rev-vdW-DF2 made the structures and vibrations, from starts that learned potentials proposed, and r²SCAN+rVV10, optB88-vdW and RPBE are single points on those structures. optB88-vdW is close kin to rev-vdW-DF2, so their agreement shows little. RPBE has no dispersion, so it binds large fragments too weakly, to the slab and to each other. A star marks what is adsorbed. Energies are electronic, with no zero-point energy unless they say so. PET-MAD ran with D3 dispersion. A covered cell keeps its whole layer, and no barrier to getting through that is counted. Against 15 barriers of small molecules on Ru, Rh, Ir and NiAl, derived from measurements (three are those of functionals that match molecular beams, one of them RPBE), the mean absolute error was 0.41 eV (46% of the mean size) in rev-vdW-DF2, 0.50 (55%) in r²SCAN+rVV10, 0.35 (39%) in optB88-vdW and 0.16 (18%) in RPBE. On average rev-vdW-DF2 put the 7 from the gas 0.56 eV (77%) too low, the 5 splittings on the surface 0.29 eV (31%) too low and the 3 recombinations 0.28 eV (22%) too high. In rev-vdW-DF2, 29 differences between them of over 0.2 eV (0.87 on average) were 58% off, and 86% had the right sign. So rev-vdW-DF2 missed our pass mark (0.2 eV and 25%, with differences under 50% off and 85% right in sign). RPBE met it. Trends between faces are barely tested. No measured case had a halogen, a precursor or a large ligand, or was on Mo or a silicide. That check is of clean faces. Among spectators only two values were checked, water's binding among O on Ru and CO's barrier to burning among O on Rh (with 0.44 of a layer, against the measured 0.5), and the mean absolute error was 0.18 eV (20% of the mean size) in rev-vdW-DF2, 0.33 (37%) in r²SCAN+rVV10, 0.18 (21%) in optB88-vdW and 0.27 (30%) in RPBE. These are too few for a pass."], "members": [{"member": "none", "rev-vdW-DF2": -1.17, "r²SCAN+rVV10": -1.08, "optB88-vdW": -1.25, "RPBE": 0.5}, {"member": "tmm*, 3 in the cell, or 1.9 a nm² (tmm is trimethylenemethane, C4H6)", "rev-vdW-DF2": -1.3, "r²SCAN+rVV10": -1.37, "optB88-vdW": -1.38, "RPBE": 0.88}, {"member": "CH3CH(CH2)CH3*, 5 in the cell, or 3.1 a nm² (CH3CH(CH2)CH3 is isobutyl, C4H9)", "note": "Its own record lists doubts.", "rev-vdW-DF2": -0.59, "r²SCAN+rVV10": -0.77, "optB88-vdW": -0.77, "RPBE": 2.38}, {"member": "C2H5*, 8 in the cell, or 5.0 a nm²", "note": "The reactants are still whole on both sides of this saddle, so it only changes how they're bound.", "rev-vdW-DF2": 1.72, "r²SCAN+rVV10": 1.63, "optB88-vdW": 1.56, "RPBE": 4.71}, {"member": "CH3*, 10 in the cell, or 6.2 a nm²", "rev-vdW-DF2": 0.8, "r²SCAN+rVV10": 0.56, "optB88-vdW": 0.71, "RPBE": 3.92}, {"member": "Al*, 24 in the cell, or 14.9 a nm²", "note": "Its own record lists doubts.", "rev-vdW-DF2": -2.18, "r²SCAN+rVV10": -2.63, "optB88-vdW": -2.48, "RPBE": 0.4}, {"member": "H*, 26 in the cell, or 16.1 a nm²", "rev-vdW-DF2": -1.91, "r²SCAN+rVV10": -2.02, "optB88-vdW": -2.03, "RPBE": 0.16}, {"member": "Ru*, 36 in the cell, or 22.3 a nm²", "note": "On the lowest proposed path DFT found no saddle, and its start relaxed straight to the products. Its own record lists doubts.", "rev-vdW-DF2": -5.48, "r²SCAN+rVV10": -5.63, "optB88-vdW": -5.32, "RPBE": -3.06}], "agreement": {"margin": 0.05, "all methods but RPBE": {"on_each_member's_sign": {"agree": 8, "disagree": 0}, "on_each_pair's_order": {"agree": 28, "disagree": 0}}, "all methods": {"on_each_member's_sign": {"agree": 3, "disagree": 5}, "on_each_pair's_order": {"agree": 26, "disagree": 2}}, "r²SCAN+rVV10 against rev-vdW-DF2": {"on_each_member's_sign": {"agree": 8, "disagree": 0}, "on_each_pair's_order": {"agree": 28, "disagree": 0}, "mean_difference": -0.15, "mean_absolute_difference_as_percent_of_the_mean_size": 9.1, "mean_absolute_difference_in_changes_between_members_as_percent_of_their_mean_size": 7.1}, "optB88-vdW against rev-vdW-DF2": {"on_each_member's_sign": {"agree": 8, "disagree": 0}, "on_each_pair's_order": {"agree": 28, "disagree": 0}, "mean_difference": -0.106, "mean_absolute_difference_as_percent_of_the_mean_size": 7.7, "mean_absolute_difference_in_changes_between_members_as_percent_of_their_mean_size": 5.8}, "RPBE against rev-vdW-DF2": {"on_each_member's_sign": {"agree": 3, "disagree": 5}, "on_each_pair's_order": {"agree": 26, "disagree": 2}, "mean_difference": 2.5, "mean_absolute_difference_as_percent_of_the_mean_size": 132.0, "mean_absolute_difference_in_changes_between_members_as_percent_of_their_mean_size": 24.9}}}]}